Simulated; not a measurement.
{"formula": "La3SbO3", "space_group": "C2/m", "property": "phonon spectrum", "method": {"name": "harmonic phonons by finite displacements in r²SCAN", "program": "The DFT code for the forces and phonopy 4.13 for the interpolation, with our own scripts for the force constants and sums", "known_error": "In our tests of r²SCAN on insulators without moments, the highest optical frequency at Γ, without any longitudinal shift, was typically 1.3% from the measured one (91 crystals) and the entropy at 298 K 1.2% (62), with nine in ten within about 6 and 4%, but one soft polar mode was 30% too low."}, "notes": ["The force constants are from frozen waves at 12 distinct wavevectors, on a superlattice that is at least 18 Å across.", "The LO–TO splitting is from Born charges and ε∞ found by perturbation theory with r²SCAN.", "The optical frequencies at Γ are without the shift of the longitudinal modes.", "The sums over the modes are given whether or not the crystal survives to each temperature, and leave out anharmonicity and thermal expansion.", "An instability between the calculated wavevectors could be missed, as could a weak one to a uniform strain.", "The Debye temperature is that of a Debye spectrum with the same mean frequency, and can lie far from the usual one, which rests on the sound waves.", "The dispersion's lines are in the reciprocal axes of the conventional cell, and run from Γ up to the wave that doubles the primitive cell. A point with * is interpolated, which is least sure for the lowest branches, and can make a real mode imaginary. At ζ = 0 the longitudinal modes have their shift for that direction.", "Wavevectors q are in the reciprocal axes of the conventional cell.", "The values leave out spin–orbit coupling."], "structure": {"cell": {"a": 13.893, "b": 4.123, "c": 12.379, "beta": 118.66}, "sites": [["La", "4i", 0.1192, 0, 0.4442], ["La", "4i", 0.1279, 0, 0.8989], ["La", "4i", 0.3462, 0, 0.7933], ["Sb", "4i", 0.377, 0, 0.317], ["O", "4i", 0.064, 0, 0.2024], ["O", "4i", 0.3104, 0, 0.589], ["O", "4i", 0.3392, 0, 0.9883]], "relaxed_in": "r²SCAN", "starting_structure": "a measured one from the Crystallography Open Database"}, "values": {"has_imaginary_modes": false, "highest_frequency_cm-1": 522, "optical_frequencies_at_gamma_cm-1": [47, 67, 70, 74, 84, 86, 90, 95, 97, 99, 103, 105, 107, 111, 114, 124, 136, 137, 147, 152, 176, 206, 219, 238, 265, 286, 293, 295, 307, 314, 319, 325, 327, 370, 376, 409, 410, 460, 467], "highest_longitudinal_frequency_at_gamma_cm-1": 520, "frequencies_at_zone_boundary_cm-1": {"q = (0, 0, 1/2)": [33, 35, 36, 39, 60, 66, 70, 86, 87, 89, 96, 98, 98, 102, 108, 108, 110, 112, 127, 136, 143, 154, 160, 181, 207, 231, 237, 264, 288, 290, 295, 311, 314, 322, 325, 370, 376, 394, 402, 450, 461, 477], "q = (1, 0, 1/2)": [45, 54, 57, 60, 69, 76, 76, 80, 82, 87, 87, 90, 93, 99, 105, 114, 116, 120, 121, 128, 139, 142, 163, 176, 211, 221, 228, 281, 287, 291, 296, 314, 316, 317, 325, 334, 370, 390, 414, 427, 481, 522], "q = (1, 0, 0)": [47, 47, 56, 56, 66, 70, 74, 80, 85, 86, 88, 95, 100, 106, 106, 110, 117, 119, 121, 133, 137, 145, 151, 181, 200, 226, 227, 285, 287, 291, 296, 313, 317, 320, 325, 351, 370, 375, 405, 434, 475, 506], "q = (1/2, 1/2, 0)": [67, 70, 78, 78, 82, 83, 90, 95, 99, 100, 103, 106, 110, 113, 117, 120, 128, 134, 159, 173, 177, 179, 191, 194, 197, 204, 204, 217, 288, 291, 297, 298, 314, 320, 324, 325, 408, 421, 427, 429, 469, 476], "q = (1/2, 1/2, 1/2)": [67, 72, 75, 76, 86, 89, 91, 93, 98, 99, 102, 105, 111, 112, 119, 125, 129, 133, 163, 167, 168, 182, 193, 194, 197, 202, 206, 216, 288, 291, 297, 299, 315, 321, 323, 325, 409, 421, 427, 428, 466, 479]}, "dispersion_cm-1": {"(ζ, 0, 0)": {"ζ = 0": [0, 0, 0, 47, 67, 70, 74, 84, 86, 90, 97, 99, 103, 104, 105, 107, 111, 114, 126, 136, 139, 152, 160, 176, 213, 238, 245, 265, 286, 293, 295, 307, 314, 325, 327, 332, 370, 404, 409, 437, 467, 509], "ζ = 1/2*": [29, 30, 55, 59, 59, 73, 79, 81, 83, 86, 88, 95, 97, 103, 104, 109, 116, 117, 126, 133, 143, 152, 154, 176, 207, 229, 233, 277, 286, 291, 296, 310, 315, 322, 326, 345, 370, 391, 407, 434, 471, 510], "ζ = 1": [47, 47, 56, 56, 66, 70, 74, 80, 85, 86, 88, 95, 100, 106, 106, 110, 117, 119, 121, 133, 137, 145, 151, 181, 200, 226, 227, 285, 287, 291, 296, 313, 317, 320, 325, 351, 370, 375, 405, 434, 475, 506]}, "(0, ζ, 0)": {"ζ = 0": [0, 0, 0, 47, 67, 70, 74, 84, 86, 95, 97, 99, 102, 105, 107, 111, 114, 114, 124, 136, 137, 147, 152, 176, 206, 219, 238, 265, 293, 295, 307, 314, 319, 321, 327, 370, 376, 403, 409, 410, 460, 467], "ζ = 1/2*": [66, 73, 75, 77, 79, 86, 93, 95, 98, 98, 103, 103, 111, 113, 116, 123, 130, 132, 159, 175, 177, 181, 183, 194, 200, 203, 207, 214, 287, 292, 296, 299, 313, 322, 324, 327, 415, 417, 421, 434, 472, 474], "ζ = 1": [47, 47, 56, 56, 66, 70, 74, 80, 85, 86, 88, 95, 100, 106, 106, 110, 117, 119, 121, 133, 137, 145, 151, 181, 200, 226, 227, 285, 287, 291, 296, 313, 317, 320, 325, 351, 370, 375, 405, 434, 475, 506]}, "(0, 0, ζ)": {"ζ = 0": [0, 0, 0, 47, 67, 70, 74, 84, 86, 90, 96, 97, 103, 105, 107, 111, 112, 114, 124, 136, 142, 152, 162, 176, 208, 233, 238, 265, 286, 293, 295, 307, 314, 325, 327, 370, 375, 393, 409, 439, 467, 476], "ζ = 1/4*": [19, 19, 32, 47, 54, 67, 80, 85, 87, 89, 94, 99, 101, 101, 107, 109, 112, 113, 125, 137, 142, 154, 160, 179, 207, 232, 238, 264, 286, 292, 295, 309, 314, 325, 325, 370, 376, 393, 405, 444, 465, 476], "ζ = 1/2": [33, 35, 36, 39, 60, 66, 70, 86, 87, 89, 96, 98, 98, 102, 108, 108, 110, 112, 127, 136, 143, 154, 160, 181, 207, 231, 237, 264, 288, 290, 295, 311, 314, 322, 325, 370, 376, 394, 402, 450, 461, 477]}}, "density_of_states": {"bin_width_cm-1": 40, "percent_of_modes": [1, 12, 26, 12, 8, 7, 1, 12, 7, 2, 7, 4, 1, 0]}, "mean_frequency_cm-1": 204, "mean_frequency_by_element_cm-1": {"La": 124, "Sb": 99, "O": 319}, "debye_temperature_of_the_mean_frequency_K": 391, "widest_gap_cm-1": 0, "zero_point_energy_meV_per_atom": 37.9, "vibrational_free_energy_meV_per_atom": {"50 K": 37, "100 K": 33, "200 K": 15, "298 K": -13, "600 K": -140, "1000 K": -368}, "vibrational_entropy_J_per_K_mol_atoms": {"50 K": 3.7, "100 K": 11.1, "200 K": 23.1, "298 K": 31.7, "600 K": 48.2, "1000 K": 60.7}, "isochoric_heat_capacity_J_per_K_mol_atoms": {"50 K": 7.2, "100 K": 14.1, "200 K": 20.3, "298 K": 22.5, "600 K": 24.3, "1000 K": 24.7}, "isochoric_specific_heat_at_298_K_J_per_g_K": 0.269, "mean_on_site_force_constant_N_per_m": {"La": 154, "Sb": 77, "O": 105}, "rms_displacement_along_one_axis_at_298_K_Å": {"La": 0.083, "Sb": 0.092, "O": 0.098}, "rms_displacement_along_one_axis_at_0_K_Å": {"La": 0.035, "Sb": 0.039, "O": 0.062}, "rms_displacement_by_axis_at_298_K_Å": {"La": {"a": 0.085, "b": 0.077, "c": 0.085}, "Sb": {"a": 0.095, "b": 0.086, "c": 0.093}, "O": {"a": 0.101, "b": 0.09, "c": 0.104}}}, "ground_state": {"method": "r²SCAN", "program": "dft", "energy_above_hull_meV_per_atom": 0, "magnetic_order": "none"}, "notes_on_the_results": {"notes": ["The zone's boundary is listed only where a wave doubles the cell. The softest mode there has 63% of its kinetic energy on La and 31% on Sb, and moves the atoms mostly along a. Sb moves furthest.", "The spectrum has no gap wider than 6 cm⁻¹.", "The remaining notes are on the crystal's structure and ground state.", "At its size, the gap in r²SCAN is typically 20 to 40% too narrow, by our tests, and can be under half the real one."]}, "run_times": {"this_property": ["r²SCAN single point, 97 runs: from 28 s (14 atoms, 216 k-points) to 2.9 min (28 atoms, 108 k-points) on 16 vCPUs, summing to 2.1 h.", "r²SCAN single point, 118 runs: from 72 s (28 atoms, 108 k-points) to 10 min (84 atoms, 36 k-points) on 16 vCPUs (Intel Xeon), summing to 10 h.", "r²SCAN DFPT permittivity and Born charges with their ground state (14 atoms, 80 k-points, 405-point k-mesh for the density and further k-points of its own for the field's response): 2.8 min on 16 vCPUs (AMD EPYC).", "phonopy, phonon spectrum and thermal properties from given force constants (14 atoms): 15 s on 4 vCPUs (Intel Xeon).", "phonopy, phonon density of states from given force constants (14 atoms): 8 s on 4 vCPUs (Intel Xeon).", "phonopy, phonon dispersion from given force constants (14 atoms): 2 s on 4 vCPUs (Intel Xeon).", "Together these used 197 vCPU-hours."]}}